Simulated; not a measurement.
{"formula": "C5H5ClNO4Re", "space_group": "P2_1/c", "property": "electric field gradients and quadrupole couplings", "method": {"name": "r²SCAN+rVV10", "program": "dft", "known_error": "In our tests on 74 crystals, 83 quadrupole couplings of various elements lay typically 10% from the measured ones, and within 25% four times in five, though small ones can be far off."}, "notes": ["The gradients are for atoms at rest. Vzz is the tensor's principal value of largest size. A coupling is the size of eQVzz/h, for the isotope's tabulated quadrupole moment Q (Stone, IAEA, INDC(NDS)-0833, 2021). A site's number counts its element's sites in the structure's order. The gradients are calculated with harder PAW data than usual, which can change the gradients at elements other than Re by about a tenth.", "Spin–orbit coupling is left out, which can move the gradients at and beside Re. In our tests it moved some heavy elements' by next to nothing, and Bi's in Bi₂Se₃ by over half.", "Our tests had no ²H, and no ¹⁴N in a molecule. Where water or a CH₃, NH₃ or NH₄ group turns, a measured coupling is an average, and can be far smaller.", "The remaining notes are on the crystal's structure and ground state.", "In a crystal of molecules, the gap in r²SCAN+rVV10 was typically 35 to 45% narrower than by G₀W₀ in our tests."], "caution": "Some of these results are doubtful; see the notes after them.", "structure": {"cell": {"a": 5.085, "b": 12.669, "c": 12.603, "beta": 95.73}, "sites": [["N", "4e", 0.2088, 0.0479, 0.2317], ["H", "4e", 0.0614, 0.1375, 0.9326], ["H", "4e", 0.2735, 0.0338, 0.6268], ["H", "4e", 0.3066, 0.5032, 0.5854], ["H", "4e", 0.351, 0.1524, 0.7844], ["H", "4e", 0.3595, 0.1043, 0.2342], ["Re", "4e", 0.2986, 0.7379, 0.3967], ["C", "4e", 0.0301, 0.0876, 0.8628], ["C", "4e", 0.0548, 0.0425, 0.3116], ["C", "4e", 0.1507, 0.0294, 0.6919], ["C", "4e", 0.1711, 0.5147, 0.6453], ["C", "4e", 0.1922, 0.0949, 0.78], ["O", "4e", 0.0406, 0.2286, 0.1033], ["O", "4e", 0.3876, 0.6311, 0.9062], ["O", "4e", 0.3888, 0.6849, 0.2777], ["O", "4e", 0.4458, 0.6673, 0.5036], ["Cl", "4e", 0.1256, 0.1269, 0.4148]], "relaxed_in": "r²SCAN+rVV10", "starting_structure": "a measured one from the Crystallography Open Database"}, "values": {"sites": {"N": {"Vzz_1e21_V_per_m2": 2.66, "asymmetry": 0.14, "isotope": "14N", "quadrupole_coupling_size_MHz": 1.32, "highest_NQR_line_MHz": 1.03}, "H1": {"Vzz_1e21_V_per_m2": 2.7, "asymmetry": 0.06, "isotope": "2H", "quadrupole_coupling_size_MHz": 0.186, "highest_NQR_line_MHz": 0.142}, "H2": {"Vzz_1e21_V_per_m2": 2.67, "asymmetry": 0.05, "isotope": "2H", "quadrupole_coupling_size_MHz": 0.185, "highest_NQR_line_MHz": 0.141}, "H3": {"Vzz_1e21_V_per_m2": 2.69, "asymmetry": 0.09, "isotope": "2H", "quadrupole_coupling_size_MHz": 0.186, "highest_NQR_line_MHz": 0.143}, "H4": {"Vzz_1e21_V_per_m2": 2.66, "asymmetry": 0.03, "isotope": "2H", "quadrupole_coupling_size_MHz": 0.184, "highest_NQR_line_MHz": 0.139}, "H5": {"Vzz_1e21_V_per_m2": 2.15, "asymmetry": 0.21, "isotope": "2H", "quadrupole_coupling_size_MHz": 0.149, "highest_NQR_line_MHz": 0.119}, "Re": {"Vzz_1e21_V_per_m2": 4.0, "asymmetry": 0.7, "Vzz_axis": "towards a neighbouring O", "isotope": "187Re", "quadrupole_coupling_size_MHz": 188, "highest_NQR_line_MHz": 52.1}, "C1": {"Vzz_1e21_V_per_m2": 3.86, "asymmetry": 0.19}, "C2": {"Vzz_1e21_V_per_m2": -3.23, "asymmetry": 0.08}, "C3": {"Vzz_1e21_V_per_m2": 3.55, "asymmetry": 0.41}, "C4": {"Vzz_1e21_V_per_m2": -3.92, "asymmetry": 0.83}, "C5": {"Vzz_1e21_V_per_m2": 5.08, "asymmetry": 0.07}, "O1": {"Vzz_1e21_V_per_m2": 2.6, "asymmetry": 0.34, "isotope": "17O", "quadrupole_coupling_size_MHz": 1.61, "highest_NQR_line_MHz": 0.472}, "O2": {"Vzz_1e21_V_per_m2": 2.2, "asymmetry": 0.28, "isotope": "17O", "quadrupole_coupling_size_MHz": 1.36, "highest_NQR_line_MHz": 0.403}, "O3": {"Vzz_1e21_V_per_m2": 3.23, "asymmetry": 0.18, "isotope": "17O", "quadrupole_coupling_size_MHz": 2.0, "highest_NQR_line_MHz": 0.597}, "O4": {"Vzz_1e21_V_per_m2": 2.12, "asymmetry": 0.5, "isotope": "17O", "quadrupole_coupling_size_MHz": 1.31, "highest_NQR_line_MHz": 0.377}, "Cl": {"Vzz_1e21_V_per_m2": 37.0, "asymmetry": 0.17, "isotope": "35Cl", "quadrupole_coupling_size_MHz": 73.0, "highest_NQR_line_MHz": 36.7}}}, "ground_state": {"method": "r²SCAN+rVV10", "program": "dft", "energy_above_hull_meV_per_atom": 242, "magnetic_order": "none"}, "notes_on_the_results": {"notes": ["By Löwdin's projections, Re's d orbitals hold 4.62 electrons, and dxy + dx²−y² − (dxz + dyz)/2 − dz² is 0.00, with z along the axis of Vzz. These counts move charge from anions to cations, so they compare only between sites with like neighbours, and to about 0.03 electron. A positive imbalance makes Vzz more positive, but uneven p orbitals, which aren't counted, often outweigh it.", "Where the asymmetry is near 1, Vzz's sign and axis say little."]}, "run_times": {"this_property": ["r²SCAN+rVV10 single point with electric field gradients (68 atoms, 48 k-points, 800 eV cutoff): 47 s on 16 vCPUs (AMD EPYC).", "r²SCAN+rVV10 single point (68 atoms, 48 k-points): 71 s on 16 vCPUs (Intel Xeon).", "Together these used 31 vCPU-minutes."]}}